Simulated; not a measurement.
{"fragment": "CH3O", "formula": "CH3O", "covered_by": "PhEt*, 2 in the cell, or 1.2 a nm²", "abbreviations": {"PhEt": "ethylbenzene, C8H10"}, "face": "Mo(321)", "about": "Part of a network of reactions for the thermal atomic layer deposition of Mo on itself. The slab was cut from the crystal at rev-vdW-DF2's lattice (a = 3.149 Å), and is 8.2 Å thick, with its lowest 45% of atoms held. It has narrow (110) terraces, between close-packed steps. In rev-vdW-DF2's tests of this slab with Cl, CO and an adatom, a finer k-mesh than the energies' moved an energy of adsorption by up to 0.02 eV (0.9%), a wider cell (where the site was the same) by 0.010 eV (0.5%), and more held layers by 0.007 eV (0.4%), where the percentages are of those energies' mean size.", "method": "Plane-wave PAW DFT in our DFT code. rev-vdW-DF2 made the structures and vibrations, from starts that learned potentials proposed, and r²SCAN+rVV10, optB88-vdW and RPBE are single points on those structures. optB88-vdW is close kin to rev-vdW-DF2, so their agreement shows little. RPBE has no dispersion, so it binds large fragments too weakly, to the slab and to each other. A star marks what is adsorbed. Energies are electronic, with no zero-point energy unless they say so. PET-MAD ran with D3 dispersion. The slab is Mo99, with its lowest 45 atoms held, in a cell of 1.67 nm² by 27.5 Å, with a dipole correction. Its k-mesh is 2×2 shifted for structures and 2×2 shifted for energies, which are extrapolated from a Gaussian smearing of 0.2 eV. Each energy had a search for lower electronic states. rev-vdW-DF2's also tested for a magnet, and the other methods have spin only where it found one. In a bond or a structure the slab's atoms are marked (s) and the layer's (l), and z is from the slab's highest atom under the layer alone. Atoms count as bonded within 1.22 times the sum of their covalent radii plus 0.1 Å, and hollows of different stacking aren't told apart. Wavenumbers are with the slab held still, so by the reduced mass the stretch of a bond to one of its atoms is too low, by up to about half where that atom is much the lighter. The layer is held still too, so the stretch of a heavy atom's bond to one of its light atoms can be several times too low. The layer's copies are spectators, and whatever the equation names is added to them. Every structure has that same count, which stay whole on the slab but are arranged anew, and its energy is taken against the layer alone, as its own search arranged it, which needn't be the lowest way. What is added can squeeze the spectators into the rest of a small cell, which can cost more than on a wide face at this coverage. Only a metal atom that is added, bare or in a complex, may bond to spectators, and not if one of its ligands is their like. Any other bond to one counts as another species, and so as another step. Whether such a layer would form, or last at a process's temperature, isn't tested here.", "the_layer_alone_in_rev-vdW-DF2": {"copies_by_their_bonds": {"C to 1 Mo (×2); C to 2 Mo (×4)": 1, "C to 1 Mo (×3); C to 2 Mo (×4); H to 1 Mo": 1}}, "known_errors": ["Against 9 binding energies of H, O and small molecules on Ru, Rh and Ir, derived from measurements, the mean absolute error was 0.33 eV (29% of the mean size) in rev-vdW-DF2, 0.49 (43%) in r²SCAN+rVV10, 0.33 (29%) in optB88-vdW and 0.29 (25%) in RPBE. In rev-vdW-DF2, all of them were too strong. RPBE's error is mostly that of NH₃ and two alkanes, which it binds too weakly or not at all. In rev-vdW-DF2, 7 differences between them of over 0.2 eV (0.61 on average) were 25% off, and 100% had the right sign. So rev-vdW-DF2 missed our pass mark (0.2 eV and 25%, with differences under 50% off and 85% right in sign). Trends between faces are barely tested. No measured case had a halogen, a precursor or a large ligand, or was on Mo or a compound.", "That check is of clean faces. Among spectators only two values were checked, water's binding among O on Ru and CO's barrier to burning among O on Rh (with 0.44 of a layer, against the measured 0.5), and the mean absolute error was 0.18 eV (20% of the mean size) in rev-vdW-DF2, 0.33 (37%) in r²SCAN+rVV10, 0.18 (21%) in optB88-vdW and 0.27 (30%) in RPBE. These are too few for a pass.", "A lower arrangement may exist. A fragment that is no step's reactant has seldom had such a start.", "Of 161 random states and tops on covered faces, a search twice as long from another seed found one lower by over 0.1 eV for 29 (18%), by 1.12 eV at most, and only a higher one for 25. It found one for 1 of the 2 that had none.", "In 14 random cases with no spin in the narrower cells, VASP's r²SCAN+rVV10 gave the saddles' heights over their two ends within 0.008 eV of this program's on average (1.0% of their mean size), and 0.04 eV at worst."], "search": "The learned potential PET-MAD relaxed 65 starts, and then 32 changes to the lowest. Some were set aside, as it broke up (1 start); it bonded to a spectator (1 start). Another learned potential relaxed the lowest again. DFT relaxed 4 of the proposed structures.", "reaction": "CH4(g) + H2O(g) → CH3O* + 1.5 H2(g)", "its_energy_eV": {"covered": {"rev-vdW-DF2": -0.8, "r²SCAN+rVV10": -0.86, "optB88-vdW": -0.92, "RPBE": -0.07, "range": "0.85 eV, 128% of their mean size (0.12 eV without RPBE)", "signs": "agree"}, "clean": {"rev-vdW-DF2": -0.82, "r²SCAN+rVV10": -0.89, "optB88-vdW": -0.92, "RPBE": -0.17}}, "rise_from_the_clean_face_eV": {"rev-vdW-DF2": 0.02, "r²SCAN+rVV10": 0.03, "optB88-vdW": 0.0, "RPBE": 0.1, "range": "0.10 eV, of values near zero (0.03 eV without RPBE)", "signs": "too near zero to tell"}, "in_rev-vdW-DF2": {"bonded": "O to 2 Mo", "bonded_on_the_clean_face": "O to 2 Mo", "bonds_to_the_slab_Å": {"O5–Mo(s)": [2.1, 2.1]}, "own_bonds_Å": {"C1–H2": 1.1, "C1–H3": 1.1, "C1–H4": 1.1, "C1–O5": 1.43}, "bader_charge_e": -0.62, "bader_charges_e": {"C1": 0.48, "H2": 0.01, "H3": 0.01, "H4": 0.0, "O5": -1.13}, "work_function_eV": {"the_layer_alone": 3.6, "with_it": 3.49}, "wavenumbers_cm-1": "68 115 133 178 323 361 992 1121 1136 1402 1427 1434 2880 2953 2976", "to_the_nearest_spectators_Å": ["H3–H(l) 2.46", "H4–H(l) 2.63"], "structure_Å": "C1 0.00 0.00 2.47; H2 -0.71 -0.54 3.12; H3 -0.53 0.83 1.96; H4 0.81 0.41 3.09; O5 0.55 -0.91 1.51; Mo(s) -0.55 -1.86 -0.01; Mo(s) 1.88 -0.49 -0.07; H(l) -1.08 3.22 2.06; H(l) 3.08 0.98 4.31"}, "notes": ["Some of the clean face's values are from a cell of another width."], "run_times": ["a search for a fragment's layers with the learned potential PET-MAD (225 atoms): 5,498 s on 16 vCPUs (AMD EPYC).", "anneals by molecular dynamics, and relaxations with a learned potential, and not DFT (135 atoms): 91 s on one shared H100.", "relaxations with a learned potential, and not DFT, 2 runs (135 to 140 atoms): 1 to 3 s each on one shared H100.", "rev-vdW-DF2 relaxation of a slab in our DFT code, 8 runs (135 to 140 atoms): 321 to 1,140 s each on 16 vCPUs (AMD EPYC, Intel Xeon).", "rev-vdW-DF2 single point on a slab in our DFT code, with a search for lower electronic states, 3 runs (135 to 140 atoms): 79 to 937 s each on 16 vCPUs (AMD EPYC, Intel Xeon).", "a search for a fragment's poses with the learned potential PET-MAD (104 atoms): 138 s on 16 vCPUs (Intel Xeon).", "a search for a fragment's poses among spectators with the learned potential PET-MAD (140 atoms): 597 s on 16 vCPUs (Intel Xeon).", "r²SCAN+rVV10 single point on a slab in our DFT code, with a search for lower electronic states, 2 runs (135 to 140 atoms): 396 to 502 s each on 16 vCPUs (AMD EPYC, Intel Xeon).", "optB88-vdW single point on a slab in our DFT code, with a search for lower electronic states, 2 runs (135 to 140 atoms): 81 to 86 s each on 16 vCPUs (AMD EPYC).", "RPBE single point on a slab in our DFT code, with a search for lower electronic states, 2 runs (135 to 140 atoms): 60 to 96 s each on 16 vCPUs (AMD EPYC, Intel Xeon).", "rev-vdW-DF2 force constants of an adsorbate by finite differences in our DFT code (140 atoms): 2,109 s on 16 vCPUs (Intel Xeon)."]}